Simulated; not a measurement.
{"material": "amorphous Al₇₂Zr₂₁Sr₇ oxide", "family": "silicate glasses and oxynitrides", "design": {"base": "Al", "second": "Zr", "second_percent": 21, "third": "Sr", "third_percent": 7, "fourth": null, "fourth_percent": 0, "nitrogen": 0}, "nominal_atomic_percent": {"Al": 28.02, "O": 61.09, "Sr": 2.72, "Zr": 8.17}, "method": "One cell of this glass, which learned potentials quenched from the melt and DFT then relaxed. One cell's values scatter about the glass's. Springs kept the hot anions from pairing. So fast a quench leaves more disorder than a real glass has, and the composition may really crystallise or unmix. VASP then calculated the cells in r²SCAN+rVV10 at one k-point, without spin. A cell counts as relaxed if no force is over 0.15 eV/Å. A learned potential proposes how the ions follow a strain or a field, and directions in which it slides are pinned. That can leave one cell's modulus a fifth too high. The moduli are Voigt's averages, an upper bound. Neighbours are counted within 1.32 times the cation's usual distance to its three nearest anions, and their means are over the cations. The mean bond length averages each kind of bond's median. The formation energy is from the elements' crystals and molecules, whose runs had their own cutoff and k-meshes, with no correction. The electrons' responses are plain r²SCAN's. The spectrum is of independent electrons on a finer mesh, with the empty bands raised by HSE06's shift. Tauc's line is fitted where α is 30,000 to 200,000 per cm, and no gap is given where it ends well below the cells' lowest transitions. The index is at 633 nm, from ε∞ in a finite field, with that spectrum's dispersion.", "check_against_measurements": {"summary": "Against measurements on dense films and bulk glasses of oxides and oxynitrides, this method's mean error, and its root-mean-square error in a change, were: density 1% low and 5% (45 cases); Young's modulus 18% low and 21% (29 cases); index 1% high and 3% (34 cases); dielectric constant κ 3% low and 37% (76 cases); Tauc gap 13% low and 23% (31 cases, and 1 with no value). Over amorphous materials of all sorts, they were 1% high and 2% for 50 bond lengths, and 1% high and 13% for 53 coordination numbers. No formation energy or thermal conductivity was compared.", "properties": {"density": {"bar": "met", "least_change_taken_as_resolved": "12%"}, "Young's modulus": {"bar": "missed, with an error in a change of 21% (23% among films), against a bar of 11% and 64% for predicting no change", "least_change_taken_as_resolved": "26%"}, "refractive index": {"bar": "missed, with an error in a change of 4.1% among films, against a bar of 3.5% and 19% for predicting no change", "least_change_taken_as_resolved": "7%"}, "dielectric constant κ": {"bar": "missed, with an error in a change of 37% (45% among films), against a bar of 15% and 90% for predicting no change", "least_change_taken_as_resolved": "45%"}, "Tauc gap": {"bar": "missed, with an error in a change of 23%, against a bar of 9% and 39% for predicting no change", "least_change_taken_as_resolved": "26%"}, "mean bond length": {"bar": "missed, with an error in a change of 2.7% among films, against a bar of 2% and 22% for predicting no change", "least_change_taken_as_resolved": "4%"}, "mean coordination number": {"bar": "missed, with an error in a change of 13% (15% among films), against a bar of 10% and 69% for predicting no change", "least_change_taken_as_resolved": "17%"}}}, "atoms_in_the_cell": {"Al": 28, "O": 62, "Sr": 2, "Zr": 9}, "density_g_per_cm3": 3.94, "youngs_modulus_gpa": 133.209, "mean_coordination": 5.179, "mean_bond_length_angstrom": 1.971, "formation_energy_ev_per_atom": -3.327, "bulk_modulus_gpa": 108.376, "shear_modulus_gpa": 51.426, "failures": [], "structure_from_the_learned_potential": {"cubic_cell_side_angstrom": 10.5, "positions_angstrom": {"Al": [[2.171, 9.947, 7.445], [3.588, 2.245, 8.227], [2.014, 6.401, 9.551], [5.17, 6.456, 8.724], [8.318, 5.063, 4.425], [5.478, 8.486, 3.381], [5.609, 5.302, 2.291], [2.011, 0.908, 4.487], [0.488, 1.564, 9.11], [1.341, 3.815, 7.629], [9.139, 3.601, 6.987], [0.472, 3.118, 3.158], [4.619, 8.428, 6.394], [6.977, 7.499, 0.693], [7.762, 6.106, 8.795], [6.331, 2.608, 6.297], [2.776, 6.684, 6.588], [3.316, 10.467, 10.16], [0.88, 5.271, 4.677], [3.961, 7.652, 0.768], [1.305, 6.304, 1.585], [8.238, 9.496, 2.315], [5.156, 1.325, 4.001], [9.669, 10.181, 7.177], [3.324, 3.518, 5.244], [3.432, 6.721, 3.84], [8.587, 1.899, 0.871], [5.315, 5.524, 5.504]], "O": [[5.575, 2.224, 2.559], [1.77, 3.72, 4.288], [0.171, 4.553, 6.298], [6.412, 7.588, 9.338], [9.465, 2.862, 2.078], [1.707, 5.058, 0.328], [7.833, 3.359, 0.171], [5.26, 2.078, 7.603], [8.393, 3.432, 5.23], [7.809, 0.765, 2.05], [6.286, 5.101, 8.71], [9.209, 0.986, 6.158], [5.255, 10.239, 3.169], [1.796, 6.272, 3.279], [0.525, 7.202, 8.877], [2.114, 7.54, 0.658], [1.55, 2.56, 1.815], [8.159, 7.28, 7.482], [3.977, 7.911, 2.57], [8.092, 6.217, 0.066], [5.541, 9.458, 7.46], [9.933, 1.204, 10.482], [7.051, 5.855, 5.466], [7.389, 5.023, 2.754], [3.413, 7.89, 5.156], [4.227, 4.371, 1.778], [9.05, 5.076, 8.107], [5.088, 6.043, 3.789], [9.84, 8.658, 6.342], [5.205, 3.742, 5.502], [6.558, 1.376, 5.06], [0.283, 1.488, 3.921], [10.055, 4.665, 3.533], [4.579, 9.329, 0.187], [4.352, 3.351, 9.513], [7.041, 8.11, 2.548], [1.176, 6.733, 5.762], [8.431, 9.704, 4.171], [5.932, 8.403, 5.1], [3.34, 5.372, 5.373], [2.083, 5.468, 7.954], [3.775, 6.698, 9.665], [10.016, 9.586, 2.052], [9.247, 6.629, 4.794], [0.6, 10.49, 8.197], [2.123, 10.338, 3.097], [3.798, 1.343, 0.654], [2.92, 8.349, 7.489], [2.707, 2.992, 6.843], [1.78, 10.385, 5.83], [7.566, 2.913, 7.547], [6.498, 1.078, 10.024], [3.562, 1.799, 4.585], [10.101, 6.448, 1.542], [8.441, 9.958, 8.388], [5.522, 6.576, 1.056], [4.786, 6.633, 6.982], [10.385, 2.742, 7.944], [3.267, 0.452, 8.457], [1.664, 10.259, 0.102], [1.949, 2.632, 9.233], [7.681, 9.132, 0.466]], "Sr": [[10.063, 8.877, 10.189], [0.669, 8.598, 4.246]], "Zr": [[10.193, 6.601, 7.191], [8.593, 1.279, 4.415], [8.918, 4.863, 1.458], [7.897, 7.902, 5.539], [0.918, 0.539, 1.745], [6.65, 9.68, 9.028], [3.015, 3.413, 0.62], [6.362, 3.061, 9.173], [5.617, 0.72, 1.379]]}}, "structure_relaxed_by_dft": {"cubic_cell_side_angstrom": 10.496, "positions_angstrom": {"Al": [[2.171, 9.951, 7.448], [3.59, 2.251, 8.231], [2.015, 6.398, 9.54], [5.166, 6.46, 8.713], [8.313, 5.067, 4.424], [5.471, 8.462, 3.39], [5.606, 5.317, 2.302], [2.006, 0.932, 4.488], [0.488, 1.563, 9.111], [1.345, 3.812, 7.631], [9.137, 3.589, 6.978], [0.461, 3.114, 3.152], [4.61, 8.437, 6.39], [6.972, 7.493, 0.688], [7.758, 6.104, 8.788], [6.337, 2.61, 6.296], [2.775, 6.679, 6.584], [3.314, 10.457, 10.157], [0.876, 5.263, 4.673], [3.953, 7.651, 0.769], [1.301, 6.298, 1.579], [8.236, 9.485, 2.311], [5.152, 1.309, 3.998], [9.668, 10.181, 7.168], [3.329, 3.521, 5.239], [3.419, 6.717, 3.838], [8.572, 1.887, 0.869], [5.316, 5.534, 5.504]], "O": [[5.574, 2.21, 2.553], [1.767, 3.706, 4.285], [0.178, 4.547, 6.296], [6.408, 7.586, 9.332], [9.446, 2.843, 2.09], [1.712, 5.056, 0.323], [7.841, 3.363, 0.171], [5.264, 2.082, 7.606], [8.379, 3.438, 5.235], [7.81, 0.758, 2.062], [6.278, 5.101, 8.691], [9.212, 0.98, 6.136], [5.255, 10.219, 3.174], [1.79, 6.263, 3.272], [0.518, 7.179, 8.874], [2.109, 7.535, 0.651], [1.538, 2.56, 1.806], [8.158, 7.289, 7.49], [3.961, 7.909, 2.565], [8.077, 6.201, 0.065], [5.525, 9.461, 7.467], [9.933, 1.209, 10.484], [7.05, 5.868, 5.462], [7.377, 5.021, 2.762], [3.41, 7.892, 5.15], [4.217, 4.379, 1.808], [9.033, 5.069, 8.082], [5.099, 6.081, 3.793], [9.842, 8.655, 6.34], [5.208, 3.752, 5.511], [6.553, 1.381, 5.054], [0.28, 1.484, 3.917], [10.044, 4.658, 3.53], [4.584, 9.326, 0.189], [4.357, 3.34, 9.524], [7.033, 8.103, 2.543], [1.18, 6.724, 5.753], [8.426, 9.689, 4.168], [5.932, 8.405, 5.11], [3.344, 5.376, 5.353], [2.098, 5.462, 7.946], [3.774, 6.703, 9.659], [10.017, 9.575, 2.051], [9.257, 6.617, 4.809], [0.597, 10.487, 8.196], [2.132, 10.353, 3.1], [3.793, 1.338, 0.654], [2.906, 8.348, 7.483], [2.72, 3.003, 6.843], [1.791, 10.407, 5.835], [7.573, 2.891, 7.55], [6.527, 1.082, 10.04], [3.569, 1.804, 4.583], [10.094, 6.436, 1.525], [8.44, 9.968, 8.375], [5.512, 6.578, 1.056], [4.776, 6.635, 6.973], [10.385, 2.738, 7.941], [3.261, 0.461, 8.459], [1.663, 10.239, 0.096], [1.949, 2.634, 9.234], [7.68, 9.129, 0.467]], "Sr": [[10.063, 8.867, 10.177], [0.686, 8.607, 4.249]], "Zr": [[10.185, 6.589, 7.179], [8.58, 1.273, 4.392], [8.908, 4.851, 1.455], [7.901, 7.907, 5.537], [0.922, 0.533, 1.739], [6.651, 9.685, 9.024], [3.017, 3.409, 0.628], [6.365, 3.063, 9.172], [5.61, 0.702, 1.377]]}}, "run_times": ["melt and quench on the learned potential PET-MAD-S 1.6 (with VASP's single points, to correct its pressure), 6 runs (98 to 101 atoms): 5,720 to 7,147 s each on 4 vCPUs (AMD EPYC).", "r²SCAN+rVV10 relaxation in VASP, 6 runs (98 to 101 atoms): 205 to 858 s each on 16 vCPUs (AMD EPYC, Intel Xeon).", "r²SCAN response to a field in VASP, 4 runs (98 to 100 atoms): 761 to 1,545 s each on 16 vCPUs (AMD EPYC, Intel Xeon).", "r²SCAN+rVV10 force constants in VASP, 4 runs (98 to 100 atoms): 473 to 735 s each on 16 vCPUs (AMD EPYC, Intel Xeon).", "r²SCAN+rVV10 elastic constants in VASP, 6 runs (98 to 101 atoms): 705 to 1,157 s each on 16 vCPUs (AMD EPYC, Intel Xeon).", "HSE06 levels in VASP, 4 runs (98 to 100 atoms): 119 to 288 s each on 16 vCPUs (AMD EPYC, Intel Xeon).", "r²SCAN optical spectrum in VASP, 4 runs (98 to 100 atoms): 515 to 863 s each on 16 vCPUs (AMD EPYC)."]}